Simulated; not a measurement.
{"formula": "Sr7Ir4O19", "space_group": "P-1", "property": "vacancy", "of": {"defect": "Ir vacancy", "charge": 0}, "method": {"name": "r²SCAN supercell, relaxed in a fixed cell", "program": "dft", "known_error": "In 25 pure metals the vacancy's energy was 0.3 eV from the measured one on average and up to 1.1 eV off, and five vacancies other than O's in compounds with a gap were 0.2 to 1.1 eV too low; no alloy or metallic compound was checked, and of magnetic compounds only two oxides, whose O vacancies were 0.3 and 0.9 eV too high."}, "notes": ["Only the neutral defect was calculated, though in a crystal with a gap a charged one may cost less.", "An element's sites are numbered in the order in which the structure lists them.", "The values leave out spin–orbit coupling.", "The remaining notes are on the crystal's structure and ground state.", "With spin–orbit coupling a gap in r²SCAN is usually too narrow, so it needn't be nearer the real one than the gap without.", "The magnetic orders were compared without spin–orbit coupling, which is strong on Ir, and can change which is lowest.", "r²SCAN can choose the wrong magnetic order, or give one to a crystal that really has none."], "caution": "The crystal's structure or ground state is in some doubt; see the notes after the results.", "values": {"formation_energy_with_its_atom_put_in_its_element_eV": null, "element_as": null, "change_of_net_moment_muB": null}, "structure": {"cell": {"a": 5.528, "b": 7.363, "c": 10.489, "alpha": 97.71, "beta": 90.8, "gamma": 111.53}, "sites": [["Sr", "1a", 0, 0, 0], ["Sr", "2i", 0.087, 0.1628, 0.6634], ["Sr", "2i", 0.2887, 0.5845, 0.9095], ["Sr", "2i", 0.3593, 0.7116, 0.5433], ["Ir", "2i", 0.1695, 0.3376, 0.2801], ["Ir", "2i", 0.4698, 0.9328, 0.179], ["O", "1d", 0.5, 0, 0], ["O", "2i", 0.0072, 0.4964, 0.663], ["O", "2i", 0.1179, 0.2138, 0.4369], ["O", "2i", 0.1248, 0.7696, 0.1323], ["O", "2i", 0.1607, 0.8851, 0.7872], ["O", "2i", 0.1849, 0.397, 0.1108], ["O", "2i", 0.3755, 0.1695, 0.2162], ["O", "2i", 0.3975, 0.2619, 0.8739], ["O", "2i", 0.4524, 0.9084, 0.3546], ["O", "2i", 0.4909, 0.5245, 0.3465]], "relaxed_in": "r²SCAN", "starting_structure": "a guess, made by putting other elements into another crystal's structure, and relaxing or resizing it with learned potentials"}, "ground_state": {"method": "r²SCAN", "program": "dft", "energy_above_hull_meV_per_atom": 0, "magnetic_order": "antiferromagnetic"}, "notes_on_the_results": {"notes": ["Its energy isn't settled. Of the 79 atoms over 5.0 Å away, it moves 4 by more than the 0.5 Å that is allowed. The largest such move is O's 0.63 Å, so the supercell may be too small for it, or the crystal unstable. In a supercell of 120 atoms that repeats every 11.1 Å, the calculation gave 5.56 eV for the vacancy on Ir2, against fcc Ir (space group Fm-3m). The vacancy is set against the supercell relaxed without it, which lies 0.04 eV under the undistorted crystal. The cell's net moment changed by 1.02 μB. A lone vacancy's energy in this crystal may be very different, so nothing here counts as a value. A learned potential (PET-OMat) gave DFT its first guess. Ten further starting structures for DFT, on one of the sites, had a new bond or two between the vacancy's anions, or one anion moved into the empty site. One of the second kind gave the lowest form. Its lead over the other forms may include the crystal's own gain. Such a starting structure might lower another site too.", "The remaining notes are on the crystal's structure and ground state.", "The crystal's relaxation began in space group C2/m with 30 atoms in the primitive cell, and didn't keep that symmetry.", "The ground state's band edges weren't searched for again with spin–orbit coupling, so its gap with that may be too wide.", "Without a U, the gap in r²SCAN of a compound with moments on an open d shell can be several times too narrow."]}, "run_times": {"this_property": ["The learned potential PET-OMat, relaxations of a supercell with a vacancy (119 atoms, 2 defect positions): 8.6 min on 16 vCPUs (AMD EPYC).", "r²SCAN relaxation in a fixed cell, 14 runs (8 k-points, spin-polarised): from 3.4 min (120 atoms, 6 steps) to 11 min (119 atoms, 14 steps) on 16 vCPUs, summing to 99 min.", "r²SCAN single point, 11 runs (spin-polarised): from 21 s (60 atoms, 16 k-points) to 6.2 min (119 atoms, 32 k-points) on 16 vCPUs, summing to 28 min.", "Together these used 36 vCPU-hours.", "Its runs, timed or not, include those on the perfect crystal, but not any shared ones behind its element's energy."]}}